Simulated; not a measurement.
{"formula": "Tb", "space_group": "P6_3/mmc", "property": "electric field gradients and quadrupole couplings", "method": {"name": "r²SCAN", "program": "our DFT code", "known_error": "In our tests on 74 crystals, none a known magnet or with a U, 83 quadrupole couplings lay typically 10% from the measured ones, but small ones can be far off, and in four salts with nearly degenerate d orbitals Fe's Mössbauer splittings were mostly 1.6 to 3 times too large."}, "notes": ["In our tests on five metals of lanthanides with 4f in the core, each relaxed in both codes, our DFT code's and VASP's gradients at atoms other than the lanthanide and Pt differed by up to a quarter, and small ones and their asymmetries by more.", "The remaining notes are on the crystal's structure and ground state.", "Tb is calculated as trivalent, with its 4f electrons held in the core, so their moment and levels are left out. Its PAW file is pslibrary's, regenerated with an added f projector that was set by agreement with VASP.", "r²SCAN can give a metal moments that are too large, or that the real one lacks, and can choose the wrong order."], "caution": "Some of these results are doubtful; see the notes after them.", "structure": {"cell": {"a": 3.59, "c": 17.384}, "sites": [["Tb", "2b", 0, 0, 0.25], ["Tb", "4f", "1/3", "2/3", 0.0839]], "relaxed_in": "r²SCAN", "starting_structure": "a calculated one from the Materials Project"}, "values": {"sites": null}, "ground_state": {"method": "r²SCAN", "program": "our DFT code", "energy_above_hull_meV_per_atom": 0, "magnetic_order_without_4f_moments": "antiferromagnetic"}, "notes_on_the_results": {"notes": ["The run for the nuclei lost most of the crystal's weak moments, so its values aren't those of the magnetic state.", "The gradients are for atoms at rest. Vzz is the tensor's principal value of largest size, in 10²¹ V/m², and η its asymmetry. A site's number counts its element's sites in the structure's order.", "At Tb1, Vzz = +1.21 along c and η = 0. A coarser mesh of k-points changes it by 13%.", "At Tb2, Vzz = +1.48 to +2.39 along c and η = 0. A coarser mesh of k-points changes it by 9%.", "Nothing at Tb counts as a value, since the 4f electrons are frozen as a round shell, which leaves out their own gradient.", "The remaining notes are on the crystal's structure and ground state.", "In its magnetic order, a distortion shifts atoms by up to 0.01 Å, which is averaged out in the structure that is given."]}, "run_times": {"this_property": ["Our DFT code, r²SCAN single point with electric field gradients, 2 runs (12 atoms, spin-polarised): 2.1 min (600 k-points) and 2.1 min (392 k-points) on 16 vCPUs."]}}